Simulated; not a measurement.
{"formula": "CaO", "space_group": "Fm-3m", "property": "relaxed structure and ground state", "method": {"name": "LAK", "program": "VASP 6.6.1", "in_general": "The crystal is relaxed with density functional theory in VASP, a plane-wave PAW code, using LAK, a meta-GGA functional, with spin. DFT starts from a learned potential's guess (PET-MAD or PET-OMat) where that lies near the starting structure, and from the starting structure too where the guess goes far. A few collinear magnetic orders are tried wherever a moment survives, and the relaxation keeps the starting symmetry unless such an order lowers it. All this is at 0 K, for perfectly ordered crystals, without zero-point energy, spin–orbit coupling, a Hubbard U or long-range dispersion forces. VASP gives the energies, forces and stresses, and our own optimiser moves the atoms and the cell, with the stress corrected for the finite cutoff."}, "values": {"volume_Å3_per_atom": 13.99, "density_g_per_cm3": 3.33, "formation_energy_eV_per_atom": -3.215, "band_gap_eV": 4.34, "least_direct_gap_eV": 4.71, "magnetic_order": "none"}, "structure": {"cell": {"a": 4.819}, "sites": [["Ca", "4a", 0, 0, 0], ["O", "4b", 0.5, 0.5, 0.5]], "relaxed_in": "LAK", "starting_structure": "a measured one from the Crystallography Open Database", "before_relaxation": {"space_group": "Fm-3m", "cell": {"a": 4.811}, "sites": [["Ca", "4a", 0, 0, 0], ["O", "4b", 0.5, 0.5, 0.5]]}}, "measured": ["Measured at 300 K: a = 4.811 Å (Fiquet et al., Physics and Chemistry of Minerals, 1999; COD 9006712). The relaxed volume is 0.5% larger."], "notes_on_the_results": {"notes": ["Relaxed CaO: space group Fm-3m, 2 atoms in the primitive cell, 13.99 Å³ per atom, 3.33 g/cm³", "Neighbours: Ca has 6 O at 2.41 Å [CaO₆ octahedron]. O has 6 Ca at 2.41 Å. The shortest Ca–Ca distance is 3.41 Å.", "Formation energy: −3.215 eV per atom, from fcc Ca (space group Fm-3m) and O₂ molecules.", "Magnetism: no moments survive from a start with parallel spins.", "Band gap (LAK): 4.34 eV, indirect, from Γ to X. The least direct gap is 4.71 eV, at X."]}, "run_times": {"this_calculation": ["VASP, LAK single point, 2 runs (2 atoms): 15 s (9×9×9 k-mesh) and 18 s (6×6×6 k-mesh, spin-polarised, light settings) on 4 vCPUs (AMD EPYC).", "The learned potential PET-OMat, finite-difference Hessian to precondition DFT's relaxation (2 atoms): 9 s on 4 vCPUs (AMD EPYC).", "VASP, LAK relaxation (2 atoms, 6×6×6 k-mesh, 3 steps): 37 s on 4 vCPUs (AMD EPYC).", "VASP, LAK single point with band energies (2 atoms, 7×7×7 k-mesh, bands at 78 k-points): 34 s on 4 vCPUs (AMD EPYC).", "Together these used 7.5 vCPU-minutes."]}}